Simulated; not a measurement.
{"formula": "Y5Sn3", "space_group": "P6_3/mcm", "property": "relaxed structure and ground state", "method": {"name": "B3LYP", "program": "dft", "in_general": "The crystal is relaxed with density functional theory in a plane-wave PAW code, using B3LYP, a hybrid functional that was fitted to molecules, with a fifth of exact exchange, with spin. DFT starts from a learned potential's guess (PET-MAD or PET-OMat) where that lies near the starting structure, and from the starting structure too where the guess goes far. A few collinear magnetic orders are tried wherever a moment survives, and the relaxation keeps the starting symmetry unless such an order lowers it. All this is at 0 K, for perfectly ordered crystals, without zero-point energy, spin–orbit coupling, a Hubbard U or long-range dispersion forces. Here r²SCAN relaxes each crystal first and searches its magnetic orders. B3LYP then relaxes it again on a coarser k-mesh, and its energy is corrected to the usual mesh by the change that r²SCAN shows between the two. In HSE06, where we tested it, that leaves an error of about 2 meV per atom in an insulator, and up to 20 in a metal. Where both functionals give a crystal no moments and a gap of over 0.15 eV, and r²SCAN shows that the coarser mesh displaces its structure, that is corrected in the same way."}, "notes": ["B3LYP began from r²SCAN's result, and ran on a coarser k-mesh. Its energy is corrected to the usual mesh by the change that r²SCAN shows between the two, which in a metal leaves it uncertain by 5 to 20 meV per atom."], "values": {"volume_Å3_per_atom": 29.3, "density_g_per_cm3": 5.67, "formation_energy_eV_per_atom": -0.816, "band_gap_eV": 0.0, "magnetic_order": "none"}, "structure": {"cell": {"a": 9.006, "c": 6.676}, "sites": [["Y", "4d", "1/3", "2/3", 0], ["Y", "6g", 0.2391, 0, 0.25], ["Sn", "6g", 0.6077, 0, 0.25]], "relaxed_in": "B3LYP", "starting_structure": "a measured one from the Crystallography Open Database", "before_relaxation": {"space_group": "P6_3/mcm", "cell": {"a": 8.902, "c": 6.536}, "sites": [["Y", "4d", "1/3", "2/3", 0], ["Y", "6g", 0.25, 0, 0.25], ["Sn", "6g", 0.61, 0, 0.25]]}}, "measured": ["Measured at an unlisted temperature: a = 8.902 Å and c = 6.536 Å (Acta Chemica Scandinavica 18, 2394, 1964; COD 1527516). The relaxed volume is 4.5% larger. In the measured cell, the relaxed fractional coordinates put every atom within 0.10 Å of its measured place."], "notes_on_the_results": {"notes": ["Relaxed Y₅Sn₃: space group P6_3/mcm, 16 atoms in the primitive cell, 29.30 Å³ per atom, 5.67 g/cm³", "Neighbours: Y1 has 6 Sn at 3.24 Å and 8 Y (2 at 3.34 and 6 at 3.88 Å). Y2 has 5 Sn (2 at 3.08, 1 at 3.32 and 2 at 3.61 Å) and 10 Y (2 at 3.73, 4 at 3.88 and 4 at 3.97 Å). Sn has 9 Y at 3.08 to 3.61 Å. The shortest Sn–Sn distance is 3.86 Å.", "Formation energy: −0.816 eV per atom, from hcp Y (space group P6_3/mmc, antiferromagnetic in the lowest state that our search found in B3LYP, unlike the real metal) and grey Sn (space group Fd-3m).", "Magnetism: no moments. r²SCAN gives moments, which didn't survive in B3LYP. Weak ones can be lost as a run starts, so that isn't certain.", "r²SCAN had relaxed the crystal to 28.64 Å³ per atom.", "Band gap (B3LYP): none, so it is a metal."]}, "run_times": {"this_calculation": ["r²SCAN single point, 8 runs (16 atoms): from 7 s (36 k-points) to 2.2 min (96 k-points, spin-polarised, light settings) on 4 vCPUs (AMD EPYC), summing to 4.8 min.", "r²SCAN single point, 6 runs: from 7 s (16 atoms, 288 k-points) to 73 s (32 atoms, 48 k-points, spin-polarised, light settings) on 16 vCPUs (AMD EPYC), summing to 3.0 min.", "r²SCAN relaxation (16 atoms, 150 k-points, 4 steps): 10 s on 16 vCPUs (AMD EPYC).", "B3LYP single point, 3 runs (16 atoms, 36 k-points): from 2.8 min to 5.4 min (spin-polarised) on 16 vCPUs, summing to 12 min.", "B3LYP relaxation (16 atoms, 36 k-points, 4 steps): 6.9 min on 16 vCPUs (Intel Xeon).", "Together these used 6.1 vCPU-hours."]}}